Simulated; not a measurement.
{"formula": "Hg7InS6Cl5", "space_group": "P-1", "property": "an insulator's quasiparticle gap, as photoemission measures it", "method": {"name": "G₀W₀, starting from the crystal as relaxed in r²SCAN+rVV10", "program": "dft", "settings": {"start": "PBE"}, "as_run": ["G₀W₀ from PBE, by the DFT code, on the structure that r²SCAN+rVV10 relaxed in the DFT code, with the screening's full dependence on frequency and without spin–orbit coupling or phonons."], "by_quantity": ["band gap, least direct gap: G₀W₀ from PBE"], "in_general": "One step of many-body perturbation theory corrects a starting functional's band edges for screened exchange and correlation. Excitons, phonons and spin–orbit coupling, which usually lower absorption edges, are left out. Started from r²SCAN it averaged 0.1 eV above 24 simple solids' measured gaps, and started from HSE06 0.3, scattering by 0.2. From r²SCAN, shallow filled d levels left gaps too narrow, by 1.4 eV in CuCl and 0.5 in ZnO, probably partly because our basis is incomplete. The DFT code calculates the quasiparticle levels. Our own scripts extrapolate them in plane waves and k-points, interpolate the corrections onto the crystal's denser bands, and for heavy atoms may estimate spin–orbit coupling from its effect in r²SCAN.", "caveats": ["One step of GW depends on its start. From PBE it usually leaves gaps too narrow, most with shallow filled d levels, or where it more than doubles PBE's gap."]}, "notes": ["G₀W₀ from PBE, by the DFT code, on the structure that r²SCAN+rVV10 relaxed in the DFT code, with the screening's full dependence on frequency and without spin–orbit coupling or phonons."], "structure": {"cell": {"a": 7.41, "b": 10.382, "c": 13.747, "alpha": 108.74, "beta": 104.99, "gamma": 93.9}, "sites": [["Hg", "1a", 0, 0, 0], ["Hg", "1h", 0.5, 0.5, 0.5], ["Hg", "2i", 0.0277, 0.3893, 0.663], ["Hg", "2i", 0.2147, 0.368, 0.9444], ["Hg", "2i", 0.2887, 0.1239, 0.5617], ["Hg", "2i", 0.3125, 0.7139, 0.9404], ["Hg", "2i", 0.3703, 0.9571, 0.23], ["Hg", "2i", 0.3762, 0.4589, 0.2306], ["In", "2i", 0.1185, 0.8624, 0.6763], ["S", "2i", 0.0432, 0.4995, 0.8512], ["S", "2i", 0.1292, 0.2899, 0.5064], ["S", "2i", 0.1307, 0.8324, 0.0657], ["S", "2i", 0.3609, 0.6249, 0.3924], ["S", "2i", 0.3672, 0.2696, 0.0732], ["S", "2i", 0.396, 0.9311, 0.6015], ["Cl", "2i", 0.0261, 0.9215, 0.3282], ["Cl", "2i", 0.1372, 0.2059, 0.2489], ["Cl", "2i", 0.2611, 0.6454, 0.6687], ["Cl", "2i", 0.3226, 0.9748, 0.8674], ["Cl", "2i", 0.4829, 0.3191, 0.8301]], "relaxed_in": "r²SCAN+rVV10", "starting_structure": "a measured one from the Crystallography Open Database"}, "values": {"band_gap_by_G₀W₀_from_PBE_in_eV": 2.56, "least_direct_gap_by_G₀W₀_from_PBE_in_eV": 2.57, "excess_of_the_least_direct_gap_over_the_band_gap_by_G₀W₀_from_PBE_in_eV": 0.02}, "notes_on_the_results": {"notes": ["Band gap by G₀W₀: 2.56 eV, indirect, from the zone-boundary point k = (0, 0.5, −0.5) to Γ. The least direct gap is 2.57 eV, at Γ. Other k-points, in another valley or along a flat band, lie so near an edge in energy that whether the gap is direct is too close to tell. Taken at face value, the valence band is 0.02 eV lower at Γ than at the zone-boundary point k = (0, 0.5, −0.5). Here k is in the reciprocal axes of the conventional cell.", "In PBE, G₀W₀'s two edge states lie 1.56 eV apart. With bare exact exchange in place of PBE's exchange and correlation they would lie 7.9 eV apart, so screening takes back 5.3 eV. The quasiparticles' weights Z are 0.75 at the top and 0.79 at the bottom.", "Convergence: 8 k-points, with the screening and the empty bands cut off at 100 eV, give an unconverged 2.53 eV. Extrapolating the mesh, from 2 and 8 points, changes that by 0.00 eV. Extrapolating the basis, by runs with harder PAW files and cutoffs of up to 260 eV on a coarser mesh, and by a remainder that is fitted to higher cutoffs in small cells, changes it by +0.03 eV. The numerical error is about ±0.05 eV, mostly from the basis."], "on_the_method": {"caveats": ["The numerical error is about ±0.05 eV, mostly from the basis."], "uncertainty_of_the_calculation": {"band gap": "0.05 eV"}}}, "run_times": {"this_calculation": ["G₀W₀@PBE quasiparticle energies with their ground state, 3 runs (38 atoms, 2 k-points): from 7.5 min to 14 min (both of those: 2,390 bands, 100 eV screening cutoff) on 16 vCPUs, summing to 33 min.", "G₀W₀@PBE quasiparticle energies with their ground state, 3 runs (38 atoms): from 19 min (2 k-points, 4,824 bands, 165 eV screening cutoff) to 1.8 h (2 k-points, 9,315 bands, 260 eV screening cutoff) on 60 vCPUs (AMD EPYC), summing to 2.5 h.", "r²SCAN+rVV10 single point with band energies (38 atoms, 12 k-points, bands at 2 k-points): 24 s on 16 vCPUs (Intel Xeon).", "r²SCAN single point, 2 runs (38 atoms): 30 s (12 k-points) and 31 s (54 k-points) on 16 vCPUs.", "r²SCAN single point with band energies, 2 runs (38 atoms, 12 k-points): 30 s (bands at 29 k-points) and 68 s (bands at 74 k-points) on 16 vCPUs (AMD EPYC).", "r²SCAN+SOC single point with band energies (38 atoms, 12 k-points, with a search for the band edges over many further k-points): 3.4 min on 16 vCPUs (Intel Xeon).", "Together these used 160 vCPU-hours."]}}